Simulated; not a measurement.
{"formula": "Pt5Ge2", "space_group": "C2/c", "property": "plasma frequency and Fermi velocity", "method": {"name": "r²SCAN", "program": "The DFT code and BoltzTraP2 26.3.1", "known_error": "In our tests on 28 metals, its plasma frequencies missed the measured ones by 13% in the median and were mostly too high, most of all in the magnets Fe and FeSn, at 1.7 and 2.6 times the measured."}, "notes": ["BoltzTraP2 interpolated the bands from 1989 irreducible k-points. The sums over the Fermi surface are at 300 K, without spin–orbit coupling. The plasma frequency is Drude's, unscreened. All electrons are taken to have one mean free path λ, which isn't calculated. Correlations that make electrons heavier are left out."], "values": {"plasma_frequency_eV": 3.38, "rms_fermi_velocity_1e5_m_per_s": 4.23, "resistivity_times_mean_free_path_1e-16_ohm_m2": 19.6, "lowest_plasma_frequency_eV": 3.09, "highest_plasma_frequency_eV": 3.79, "resistivity_times_mean_free_path_along_best_axis_1e-16_ohm_m2": 16.2, "resistivity_times_mean_free_path_along_worst_axis_1e-16_ohm_m2": 22.6}, "structure": {"cell": {"a": 12.656, "b": 6.115, "c": 5.762, "beta": 93.73}, "sites": [["Pt", "4e", 0, 0.0429, 0.25], ["Pt", "8f", 0.119, 0.3029, 0.9602], ["Pt", "8f", 0.2251, 0.0754, 0.3358], ["Ge", "8f", 0.0882, 0.3044, 0.5293]], "relaxed_in": "r²SCAN", "starting_structure": "a calculated one from the Alexandria database"}, "ground_state": {"method": "r²SCAN", "program": "dft", "energy_above_hull_meV_per_atom": 92, "magnetic_order": "none"}, "notes_on_the_results": {"notes": ["The plasma frequency is 3.79 eV along b, 3.20 at 3° from [10−1] and 3.09 at 27° from the normal to the ab plane, with a root mean square of 3.38. On their own k-mesh, these sums have 0.39 states per eV and atom at the Fermi level.", "The resistivity times λ is 16.2 × 10⁻¹⁶ Ω m² along b, 21.4 at 3° from [10−1] and 22.6 at 21° from the normal to the ab plane, with a harmonic mean of 19.6.", "The remaining notes are on the crystal's structure and ground state.", "Another structure of this formula, one from OQMD in space group C2/c too but with its atoms arranged differently, lies 88 meV per atom below the crystal."]}, "run_times": {"this_property": ["r²SCAN single point with band energies, 9 runs (14 atoms, 243 k-points): from 18 s (bands at 94 k-points) to 54 s (bands at 663 k-points) on 16 vCPUs (Intel Xeon), summing to 6.1 min.", "BoltzTraP2, band interpolation and Boltzmann transport, 4 runs (14 atoms, 6 bands): from 2 s (94 irreducible k-points) to 14 s (1,989 irreducible k-points) on 4 vCPUs (AMD EPYC), summing to 21 s.", "Together these used 1.7 vCPU-hours."]}}